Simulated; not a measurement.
{"what": "the Cl 2p, Ga 2p and O 1s XPS lines at a defect", "defect": "a dangling bond on Ga, backed by three N", "passivant": "Cl", "place": "0.7 Å into the GaN from interface 1, the Ga face, (0001), of GaN under SiO₂", "stack": "SiO₂ on the polar faces of GaN", "series": ["XPS lines: one dangling bond's passivants (at H155, a dangling bond on Ga, backed by three N) in a stack of SiO₂ on the polar faces of GaN, by the passivant"], "model": "The clean cell has 266 atoms and is 11.5 × 11.5 Å in the plane. It repeats 12 Å of GaN and 13 Å of amorphous SiO₂, with no vacuum. In the plane the GaN has r²SCAN's lattice constant (a = 3.184 Å). The film is one small, fully bonded network of about 2.3 g/cm³, which stands in for the glass. Interface 1 has 12 Ga–O bonds to the film. Interface 2 has seven N–Si and four N–Ga bonds to the film, with four Ga atoms in the film beside it. Both faces' bonding was chosen by counting electrons, to fill every bond and to offset the crystal's polarisation. The cell has one threefold Ga atom and three threefold O atoms. The cell is one of 48 networks that were annealed by switching bonds under a model of springs, with six H atoms on chosen sorts of site. The learned potential PET-MAD relaxed the lowest, and r²SCAN chose among eight for a low energy, a clean gap, a small field in the channel and a usual density. The cell was aged until 47 anneals and pushes with PET-MAD proposed nothing that r²SCAN put 0.01 eV lower. r²SCAN then relaxed its atoms and its period. A real interface has many local structures, and this is only one.", "method": "XPS binding energies by ΔSCF in VASP 6.6.1, with plane waves to 420 eV and PAW potentials, in the screened hybrid HSE06, the meta-GGA r²SCAN and the GGA PBEsol, each self-consistent. A binding energy is the total energy with one core electron taken from one atom, less the ground state's, with the atoms held. The valence electrons relax about the hole. The hole is spherical and has no spin, and the other core electrons are frozen, so there are no multiplets, spin–orbit splittings, satellites or widths. The structures were relaxed beforehand in our DFT code's HSE06. The runs have the one k-point (¼, ¼, ¼). The electron leaves the cell, and the hole's periodic images are removed by this study's own solution of Komsa and Pasquarello's model, with the layers' calculated optical permittivities. That leaves a lone hole at its nearest interface, with the thick layer on each side going on for ever, and with any layer of under 8.5 Å between them as it is. No layer has free carriers. The defect has the lowest form that a search found near its site, from starts that were built by rule or proposed by learned potentials. It's named as it was built, and its bonds show what it became. Only a few of the added and near atoms have a hole. Most near ones were picked for a bond to an added atom or for the largest change of their potential in our DFT code, so they aren't typical. Each charge has the spin that a search for lower electronic states found in our DFT code, and keeps it with the hole. Of the charges that stayed at the defect, those given are up to three that HSE06 has lowest as the Fermi level crosses the gap of GaN, with the one at its top, and the neutral one of a bare O vacancy. None under −4 was tried, and those over +4 only for some impurities and added protons. The defect's own images are removed by that model too, with static permittivities, and its cell is lined up with the clean stack at the far atoms. The PAW files are Cl_GW, Ga_d, H, N, O and Si_GW. VASP's warning from BRMIX comes once, as a charged cell's run starts from neutral atoms' densities, and is harmless there. Where mixing didn't settle, a run went on by direct minimisation, and any error from FEXCP is that first try's.", "known_errors": "Against measurements, this study's HSE06 values (r²SCAN's at metals) were off on average by 0.32 eV (28.4%) in 55 shifts of atoms at interfaces or defects (with the right sign in 50 of the 51 of 0.3 eV or more), 0.33 eV (12.1%) in 16 shifts between layers (with the right sign in 16 of the 16 of 0.3 eV or more) and 0.42 eV (42% of a typical shift of 1 eV) in 38 lines counted from another element's or from a metal's Fermi level. Our marks are 25% with nine right signs in ten for each of the first two groups, and 0.5 eV for the third. By those, the first misses. Without GeO₂'s values, whose miss led us to change Ge's PAW file, the first group was 0.29 eV (26.6%) off, and the first misses. 49 more measured values have no calculated one. A measured peak's assignment to a bonding is itself often inferred, and some were measured on another shell, as Ga's and Ge's 3d. Of the shifts in the first two groups, Ga's 6 were 0.39 eV (55%) off, too small; O's 12 were 0.50 eV (32.1%) off. As a test of the frozen core, HSE06's shifts between gas molecules were set against all-electron ΔSCF in PySCF: Cl 2p was, on average over 2 shifts, 0.04 eV (4%) too large; Ga 2p was, on average over 2 shifts, 0.08 eV (5%) too large; O 1s was, on average over 15 shifts, 0.02 eV (1%) off. In r²SCAN, a cell of twice the area moved six shifts in three clean stacks by up to 0.04 eV (4% of a shift of 1 eV), and a 4 × 4 mesh of k-points by up to 0.01. A shift between two layers includes this model's interface dipole. Its error can only be judged from the band offsets, which have the functional's own error too. In our DFT code's HSE06 its barrier for holes from GaN into amorphous SiO₂, at its (0001) face, is 1.16 eV (53%) under the median of 4 laboratories' measurements, which span 1.4 eV. In our DFT code's HSE06 its barrier for holes from GaN into amorphous SiO₂, at its (000-1) face, is 1.60 eV (60%) under the median of 2 laboratories' measurements, which span 1.1 eV. Over this study's defects the size checks average 0.02, 0.03 and 0.07 eV at charges 0, ±1 and ±2 (about 9, 3 and 6% of the initial-state changes), though far-reaching forms have none. At ±3 and ±4, where few have one, the correction for the defect's images averages 0.4 eV (25%). No higher charge has one, so those are the least sure. ", "notes": ["With the defect in charge +2, the defect has rebonded, and left the site at which it was built; the passivant has left the defect's own atoms, and bonds to O154.", "No value is given where it wasn't run, as r²SCAN's hole had drawn electrons into an empty level. That is so in HSE06 for Cl267 in charge +2 and O154 in charge +2.", "No value is given where the hole pulls an empty level under the filled ones, and draws electrons into it, which sudden photoemission need not do. That is so in r²SCAN and PBEsol for Cl267 in charge +2 and O154 in charge +2."], "conventions": "A shift is positive where the binding energy is higher, and counts from a layer's mean line in the clean stack: Ga 2p from that of the GaN and O 1s from that of the amorphous SiO₂. A mean line is that of the layer's regular inner atoms, with their mean initial state and the mean screening of up to three of them. A shift's initial-state part is that of the core's Kohn–Sham level in the ground state, and its final-state part is the rest, which comes from how the hole is screened. Each binding energy is calculated as a difference from the same line in a gas, and put on an absolute scale by the measured Cl 2p₃/₂ at 207.22 eV in HCl (as given in Jolly, Lawrence Berkeley Laboratory report LBL-2565, 1974, on an old scale that is probably about 0.2 eV low) and O 1s at 539.9 eV in H₂O (as given in Huang, J. Chem. Theory Comput., 20, 7990, 2024). A shift uses no measured value. The valence edge of GaN is its bulk's, at the layer's middle in the clean stack, in each functional's own bands, and a crystal's includes spin–orbit coupling. Its distance from this cell's last filled level is our DFT code's, with r²SCAN's for PBEsol. A measurement from the Fermi level is higher by that level's height over the edge. An IAO charge is an atom's charge in our DFT code's intrinsic atomic orbitals, in HSE06, without the hole. Atoms keep their numbers in the clean stack. A depth counts from the plane that divides two layers, which an interface's own atoms can lie on either side of. Interface 1 is the Ga face, (0001), of GaN under SiO₂. Interface 2 is the N face, (000-1), of GaN under SiO₂. Added atoms follow the last. A change is an atom's binding energy with the defect, less its own in the clean stack. Places in Å count from the defect's centre, with z across the layers.", "mean_lines_of_the_clean_stack": [{"line": "Ga 2p", "layer": "GaN", "inner_atoms": 45, "of_which_a_hole_counts_in_the_mean": 1, "shift_eV": "the zero", "Ga 2p binding energy from the valence edge of GaN, less that of gaseous GaCl₃ from the vacuum, eV": {"HSE06": -11.11, "r²SCAN": -10.52, "PBEsol": -10.16}, "standard_deviation_of_their_initial_state_shifts_in_PBEsol_eV": 0.11, "slope_of_the_layer's_initial_state_shifts_along_z_in_PBEsol_eV_per_nm": -0.02, "part of the line that is screening by the other layers, in the continuum model, eV": 0.05}, {"line": "O 1s", "layer": "amorphous SiO₂", "inner_atoms": 36, "of_which_a_hole_counts_in_the_mean": 3, "shift_eV": "the zero", "O 1s binding energy from the valence edge of GaN, eV": {"HSE06": 529.62, "r²SCAN": 530.25, "PBEsol": 530.56}, "standard_deviation_of_their_initial_state_shifts_in_PBEsol_eV": 0.16, "slope_of_the_layer's_initial_state_shifts_along_z_in_PBEsol_eV_per_nm": 0.08, "part of the line that is screening by the other layers, in the continuum model, eV": -0.13}], "the_same_atoms_in_the_clean_stack": [{"atom": "Ga141", "place": "0.7 Å into the GaN from interface 1", "bonds_angstrom": {"H155": 1.531, "N125": 1.94, "N123": 1.964, "N126": 1.987}, "iao_charge": 0.65, "Ga 2p shift, eV": {"HSE06": -0.6, "r²SCAN": -0.56, "PBEsol": -0.55}, "parts_of_PBEsol's_shift_eV": {"initial_state": -0.6, "final_state": 0.05}}, {"atom": "O154", "place": "1.2 Å into the amorphous SiO₂ from interface 1", "bonds_angstrom": {"Si178": 1.597, "Ga142": 1.806}, "bond_angles_degrees": [158], "iao_charge": -0.88, "O 1s shift, eV": {"HSE06": -1.29, "r²SCAN": -1.32, "PBEsol": -1.29}, "parts_of_PBEsol's_shift_eV": {"initial_state": -0.4, "final_state": -0.89}}], "with_the_defect": [{"charge": "+2", "net_spin_moment_mu_B": 0, "Fermi levels at which our DFT code's HSE06 has it lowest of the charges that stayed at the defect, in eV over the valence edge of GaN where that layer comes nearest, in a gap of 3.21 eV": [0.0, 0.18], "place": "0.1 Å into the amorphous SiO₂ from interface 1", "new_bonds_angstrom": {"O154–Cl267": 1.73}, "broken_bonds_angstrom": {"Ga136–O153": 2.97, "Ga149–O152": 2.98}, "atoms_with_a_hole": [{"atom": "Cl267", "which": "added", "place": "1.2 Å into the amorphous SiO₂ from interface 1", "bonds_angstrom": {"O154": 1.734}, "iao_charge": 0.47}, {"atom": "Ga141", "which": "1.3 Å from the defect's centre", "place": "1.0 Å into the GaN from interface 1", "bonds_angstrom": {"N125": 1.864, "N123": 1.885, "N126": 1.905}, "bond_angles_degrees": [114, 116, 117], "iao_charge": 0.9, "Ga 2p shift, eV": {"HSE06": 1.81, "r²SCAN": 1.69, "PBEsol": 1.57}, "parts_of_PBEsol's_shift_eV": {"initial_state": 1.57, "final_state": 0.0}, "change_eV": {"HSE06": 2.4, "r²SCAN": 2.24, "PBEsol": 2.12}, "parts_of_PBEsol's_change_eV": {"initial_state": 2.17, "final_state": -0.05}}, {"atom": "O154", "which": "bonded to the added Cl", "place": "1.3 Å into the amorphous SiO₂ from interface 1", "bonds_angstrom": {"Cl267": 1.734, "Si178": 1.756, "Ga142": 2.155}, "bond_angles_degrees": [105, 106, 144], "iao_charge": -0.63}], "near_atoms_angstrom": {"Cl267": [-0.67, 0.33, 1.11], "Ga141": [0.67, -0.33, -1.11], "N123": [-1.06, -0.85, -1.65], "O154": [0.08, 1.89, 1.18], "N126": [1.17, 1.48, -1.42], "O152": [-1.65, -1.77, 0.78], "Ga149": [-2.38, 0.4, -1.13], "Ga142": [-0.16, 2.72, -0.79], "N125": [2.02, -1.58, -1.42], "O219": [1.91, 0.49, 2.44], "Ga148": [-1.56, -2.58, -0.9], "Si178": [1.14, 1.87, 2.58], "Ga138": [1.54, -3.38, -0.78], "Ga108": [-1.08, -0.87, -3.58], "Ga111": [1.15, 1.45, -3.48], "Ga143": [3.74, -1.11, -0.57], "N96": [0.72, -0.33, -4.07], "O260": [-2.96, -0.79, 2.81], "Ga110": [2.04, -1.61, -3.42]}, "PBEsol's initial-state changes of the near atoms' lines, with no hole, eV": {"Ga141 2p": 2.17, "N123 1s": 1.46, "O154 1s": 4.14, "N126 1s": 1.48, "O152 1s": 0.86, "Ga149 2p": 1.17, "Ga142 2p": 1.79, "N125 1s": 1.3, "O219 1s": 1.44, "Ga148 2p": 0.69, "Si178 2p": 1.77, "Ga138 2p": 0.77, "Ga108 2p": 0.99, "Ga111 2p": 1.01, "Ga143 2p": 0.81, "N96 1s": 0.96, "O260 1s": 0.64, "Ga110 2p": 0.92}}, {"charge": "0", "net_spin_moment_mu_B": 0, "Fermi levels at which our DFT code's HSE06 has it lowest of the charges that stayed at the defect, in eV over the valence edge of GaN where that layer comes nearest, in a gap of 3.21 eV": [0.19, 3.21], "place": "0.1 Å into the amorphous SiO₂ from interface 1", "new_bonds_angstrom": {"Ga141–Cl267": 2.46, "Ga149–Cl267": 2.34}, "broken_bonds_angstrom": {"Ga149–O152": 3.34}, "atoms_with_a_hole": [{"atom": "Cl267", "which": "added", "place": "1.0 Å into the amorphous SiO₂ from interface 1", "bonds_angstrom": {"Ga149": 2.336, "Ga141": 2.461}, "bond_angles_degrees": [76], "iao_charge": -0.1, "Cl 2p₃/₂ binding energy from the valence edge of GaN, eV": {"HSE06": 196.64, "r²SCAN": 197.18, "PBEsol": 197.46}}, {"atom": "Ga141", "which": "bonded to the added Cl", "place": "0.8 Å into the GaN from interface 1", "bonds_angstrom": {"N123": 1.908, "N125": 1.919, "N126": 1.925, "Cl267": 2.461}, "iao_charge": 0.89, "Ga 2p shift, eV": {"HSE06": 0.69, "r²SCAN": 0.64, "PBEsol": 0.58}, "parts_of_PBEsol's_shift_eV": {"initial_state": 0.46, "final_state": 0.12}, "change_eV": {"HSE06": 1.29, "r²SCAN": 1.19, "PBEsol": 1.13}, "parts_of_PBEsol's_change_eV": {"initial_state": 1.06, "final_state": 0.07}}, {"atom": "O154", "which": "3.0 Å from the defect's centre", "place": "1.0 Å into the amorphous SiO₂ from interface 1", "bonds_angstrom": {"Si178": 1.615, "Ga142": 1.831}, "bond_angles_degrees": [155], "iao_charge": -0.88, "O 1s shift, eV": {"HSE06": -1.33, "r²SCAN": -1.37, "PBEsol": -1.33}, "parts_of_PBEsol's_shift_eV": {"initial_state": -0.19, "final_state": -1.14}, "change_eV": {"HSE06": -0.04, "r²SCAN": -0.05, "PBEsol": -0.04}, "parts_of_PBEsol's_change_eV": {"initial_state": 0.21, "final_state": -0.25}}], "near_atoms_angstrom": {"Ga141": [0.72, -0.37, -0.93], "Cl267": [-0.72, 0.37, 0.92], "N123": [-0.95, -0.95, -1.65], "Ga149": [-2.15, 0.36, -0.92], "N126": [1.3, 1.38, -1.49], "Ga142": [0.07, 2.68, -0.65], "O152": [-1.43, -2.39, 0.82], "N125": [2.11, -1.62, -1.36], "O154": [0.96, 2.71, 0.95], "O219": [2.1, 0.56, 2.14], "N135": [-1.7, 2.18, -1.43], "Ga148": [-1.42, -2.71, -0.95], "Si178": [1.54, 2.08, 2.32], "Ga108": [-0.93, -0.92, -3.54], "O260": [-2.71, -0.83, 2.66], "Ga138": [1.64, -3.46, -0.76], "Ga111": [1.28, 1.39, -3.44], "N96": [0.86, -0.39, -4.09], "Ga110": [2.15, -1.65, -3.35]}, "PBEsol's initial-state changes of the near atoms' lines, with no hole, eV": {"Ga141 2p": 1.06, "N123 1s": 0.31, "Ga149 2p": 0.07, "N126 1s": 0.2, "Ga142 2p": 0.11, "O152 1s": -1.2, "N125 1s": 0.56, "O154 1s": 0.21, "O219 1s": 0.31, "N135 1s": -0.19, "Ga148 2p": -0.64, "Si178 2p": 0.2, "Ga108 2p": 0.14, "O260 1s": -0.26, "Ga138 2p": 0.04, "Ga111 2p": 0.1, "N96 1s": 0.15, "Ga110 2p": 0.27}}], "agreement_of_the_functionals_on_the_changes": {"margin": 0.1, "all methods": {"on_each_atom's_sign": {"agree": 2, "disagree": 0, "too_close_to_tell": 1}, "on_each_pair's_order": {"agree": 3, "disagree": 0}}, "r²SCAN against HSE06": {"on_each_atom's_sign": {"agree": 2, "disagree": 0, "too_close_to_tell": 1}, "on_each_pair's_order": {"agree": 3, "disagree": 0}, "mean_difference": -0.09, "mean_absolute_difference_as_percent_of_the_mean_size": 7.2, "mean_absolute_difference_in_changes_between_atoms_as_percent_of_their_mean_size": 6.1}, "PBEsol against HSE06": {"on_each_atom's_sign": {"agree": 2, "disagree": 0, "too_close_to_tell": 1}, "on_each_pair's_order": {"agree": 3, "disagree": 0}, "mean_difference": -0.147, "mean_absolute_difference_as_percent_of_the_mean_size": 11.8, "mean_absolute_difference_in_changes_between_atoms_as_percent_of_their_mean_size": 11.5}}, "median minutes for one hole on 32 CPUs, with each functional starting from the last one's orbitals": {"PBEsol": 6.1, "r²SCAN": 6.2, "HSE06": 52.0}, "run_times": ["single points of the ground state in VASP, in PBEsol, then r²SCAN, then HSE06, 3 runs (266 atoms): 4,218 to 5,494 s each on 32 vCPUs (AMD EPYC, Intel Xeon).", "single points with a core hole in VASP, in PBEsol, then r²SCAN, then HSE06, 10 runs (266 atoms): 2,601 to 4,605 s each on 32 vCPUs (AMD EPYC, Intel Xeon).", "single points with a core hole in VASP, in PBEsol, then r²SCAN, 3 runs (266 atoms): 807 to 4,126 s each on 32 vCPUs (AMD EPYC, Intel Xeon)."]}